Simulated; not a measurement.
{"material": "amorphous SiO₂/largely crystalline HfO₂ with an oxide layer of 50% Ac and 50% Zr", "family": "dipole layers between amorphous silica and largely crystalline hafnia", "design": {"dopant": "Zr", "codopant": "Ac", "share": 50}, "added_cations_1e14_per_cm2": {"Ac": 3.63, "Zr": 3.63}, "method": "Learned potentials made this structure. NEP89 quenched the two films, and PET-MAD relaxed them, and then, with every mass set to 25 u, melted the middle of the stack at 5000 K, held it at 3200 K for 4.5 ps, cooled it to 1400 K in 9 ps and then to 100 K, and relaxed it. r²SCAN at 500 eV (PAW, Γ point, dipole correction) then relaxed it for up to 12 steps, towards 0.12 eV/Å. Atoms tagged 0 stayed where the potentials put them, and those tagged 2 moved as one body. The undoped stacks' and crystalline oxides' values were calculated beforehand in the DFT code, with the same PAW files. A threshold shift is the vacuum step of a blank, which is the same stack with a layer of HfO₂, less this stack's.", "check_against_measurements": "This method missed its check: for six elements, differences between mean shifts were 0.32 V off, where 0.25 was allowed and predicting no change gives 0.44. That supports a large change's direction, and not its size. The other quantities are unchecked. No measured shift was compared for Ac. No measured shift was compared for Zr.", "limits": "There is no silicon channel, gate metal or fixed charge, and the layer was put at the interface by hand. The potentials have no explicit long-range electrostatics. PET-MAD's energies favour large dipoles more than r²SCAN's do, so it probably exaggerates differences between layers. The slab's free faces can set its gap. The melt's height is fixed by an assumed volume for each oxide, which the added thickness mostly repeats.", "note": "This is one small glass. Its step scatters from glass to glass by 0.6 to 1.2 V, depending on the layer, so only the mean of many is a prediction. A state's shares are as the DFT code divides it among the atoms, and another division would give other shares.", "zero_of_the_shifts": "The blank only adds HfO₂ to HfO₂, which should shift nothing, yet its vacuum step lies 0.26 ± 0.05 V from that of the stack with no layer, for an unknown cause. So the zero of these shifts is unsure by about that much, and those from the blank were mostly more negative than the measured ones.", "threshold_shift_of_all_cells_V": {"mean": -0.488, "standard_error": 0.071, "cells": 126, "mean_from_the_stack_with_no_layer": -0.225}, "r2SCAN": {"vacuum_step_hafnia_less_silica_eV": -2.065, "slab_gap_eV": 3.1, "highest_filled_state_shares": {"Si": 0.0, "O": 0.9, "Hf": 0.02, "Zr": 0.0, "Ac": 0.08}, "lowest_empty_state_shares": {"Si": 0.0, "O": 0.36, "Hf": 0.37, "Zr": 0.26, "Ac": 0.0}, "threshold_shift_V": 0.27, "largest_force_left_eV_per_angstrom": 0.211, "dopants": {"Ac": {"effective_coordination_number": 5.53, "oxygen_bond_angstrom": 2.517, "share_of_its_oxygens_on_Si": 0.44, "share_of_its_oxygens_on_Hf": 0.38}, "Zr": {"effective_coordination_number": 4.6, "oxygen_bond_angstrom": 2.05, "share_of_its_oxygens_on_Si": 0.26, "share_of_its_oxygens_on_Hf": 0.58}}, "Si_O_Si_bridges": 44, "oxygens_on_one_Si": 8, "O_O_bonds": 0}, "structure_from_the_learned_potentials": {"cell_angstrom": [10.5, 10.5, 29.0], "elements": "Si O O Si O O Si O O O O O O O O O O O Si Si O Si O O O O Si Si O O Si O O Si Si O Si O Si Si O O O O Si Si O O O O O O O Si Si O O O Si Si Si O O Si O O O Si O O O Si O O O O Hf O O O O Hf O O O O Hf O O O O O O Hf O Hf O O Hf O O O O Hf Hf Hf Hf Hf O Hf Hf Hf Hf O Hf Hf Hf O Hf O O O O Hf O Hf O O O O O O O O O O Hf O O Hf O Hf O O O Zr Zr O O O O Ac Ac O O Zr O Zr O Ac O Ac O O O O", "tags": "0010011010001101100100001001101110110010011110000110110111001001011101011112112111121122221212222122122211212111212211221112211122121222112221121111111111111111111111", "positions_angstrom": [[9.808, 4.388, 6.006], [6.827, 3.411, 7.8], [9.61, 6.695, 12.149], [0.954, 9.727, 6.454], [6.502, 7.398, 5.458], [5.032, 7.002, 9.858], [2.951, 4.467, 9.156], [2.878, 5.903, 8.362], [8.659, 7.49, 9.796], [0.759, 0.532, 5.468], [5.803, 4.938, 6.01], [9.678, 7.114, 7.461], [4.345, 6.196, 14.463], [4.195, 1.007, 11.62], [9.866, 4.404, 7.621], [2.986, 8.34, 9.183], [9.43, 1.457, 11.97], [4.779, 7.23, 7.295], [6.358, 0.833, 6.442], [8.494, 0.373, 11.154], [8.28, 4.0, 5.612], [10.03, 7.358, 5.898], [0.396, 3.266, 5.513], [7.738, 0.859, 7.34], [6.535, 4.393, 10.155], [0.888, 8.255, 5.772], [6.811, 3.658, 6.203], [9.982, 6.938, 10.602], [2.345, 9.831, 11.249], [4.859, 0.7, 7.158], [0.082, 4.213, 9.05], [3.204, 7.359, 11.638], [5.565, 8.216, 12.435], [3.263, 0.778, 7.592], [5.827, 3.431, 9.043], [3.012, 4.578, 10.73], [3.914, 7.117, 8.638], [10.159, 9.804, 7.476], [5.656, 1.676, 11.266], [6.037, 6.415, 6.653], [4.265, 3.652, 8.619], [0.204, 3.48, 12.837], [5.809, 1.943, 9.697], [1.585, 3.75, 8.7], [4.865, 7.152, 11.481], [0.844, 1.93, 6.318], [7.196, 6.24, 7.811], [6.655, 10.052, 5.46], [10.175, 5.834, 5.332], [1.601, 1.826, 11.295], [10.485, 5.601, 9.868], [2.39, 1.992, 6.881], [0.743, 7.95, 10.564], [2.765, 0.814, 10.779], [7.415, 8.677, 5.855], [8.818, 9.533, 11.954], [10.05, 3.123, 10.144], [3.098, 0.923, 9.211], [9.21, 0.554, 7.987], [8.287, 7.394, 8.23], [0.111, 2.516, 11.546], [6.299, 2.237, 5.597], [8.869, 8.301, 5.21], [2.292, 8.327, 10.656], [10.222, 1.77, 7.518], [7.682, 4.56, 12.748], [6.926, 0.727, 11.608], [6.437, 4.434, 11.783], [7.6, 8.695, 7.497], [8.891, 0.404, 9.585], [2.43, 9.941, 7.122], [10.234, 6.717, 13.662], [2.234, 7.503, 19.571], [6.124, 4.863, 20.18], [4.404, 8.912, 18.844], [6.2, 8.751, 23.778], [4.528, 3.851, 19.324], [2.856, 5.042, 20.116], [2.702, 8.754, 23.78], [0.895, 3.579, 18.681], [7.891, 9.629, 18.368], [7.773, 1.047, 19.426], [6.266, 10.283, 20.228], [4.446, 6.349, 21.776], [4.763, 5.891, 18.363], [7.222, 4.143, 17.489], [4.445, 2.351, 23.352], [9.698, 6.312, 23.737], [0.948, 9.073, 21.967], [2.698, 3.499, 23.79], [9.221, 5.179, 19.003], [6.196, 1.058, 23.723], [2.228, 1.721, 16.22], [2.699, 10.188, 22.247], [0.941, 1.103, 21.767], [6.2, 10.189, 22.25], [4.444, 1.098, 21.766], [2.514, 10.333, 20.125], [9.7, 10.193, 22.253], [9.7, 8.756, 23.785], [10.1, 7.58, 19.437], [4.449, 9.071, 21.961], [7.949, 1.102, 21.771], [4.45, 7.605, 23.357], [1.098, 1.819, 19.724], [9.227, 3.402, 17.885], [0.946, 2.351, 23.357], [2.208, 3.551, 16.866], [6.193, 3.5, 23.78], [1.01, 9.135, 19.178], [8.347, 8.446, 19.888], [0.965, 5.792, 19.269], [7.951, 7.605, 23.358], [7.124, 7.126, 17.08], [6.197, 4.939, 22.256], [2.697, 4.94, 22.262], [4.224, 7.103, 19.777], [2.404, 4.492, 15.277], [0.949, 7.607, 23.362], [9.696, 1.06, 23.728], [6.516, 7.593, 19.598], [0.805, 0.58, 18.269], [7.196, 9.324, 14.616], [9.698, 4.942, 22.263], [7.952, 6.351, 21.775], [6.027, 8.865, 17.62], [9.625, 10.07, 20.186], [4.302, 3.419, 17.36], [7.949, 3.825, 21.97], [7.952, 9.074, 21.965], [7.97, 1.754, 17.584], [2.699, 6.312, 23.733], [5.47, 0.429, 17.613], [2.694, 1.058, 23.718], [0.948, 3.826, 21.975], [6.202, 6.309, 23.728], [1.212, 0.059, 16.116], [10.084, 0.46, 15.081], [4.444, 3.822, 21.965], [7.947, 2.353, 23.357], [9.696, 3.502, 23.789], [4.496, 0.564, 19.456], [3.142, 2.258, 19.518], [0.944, 6.354, 21.779], [9.463, 2.24, 19.637], [7.139, 5.757, 18.563], [6.133, 2.342, 16.574], [10.214, 3.504, 16.17], [5.005, 8.459, 15.975], [9.992, 8.167, 14.347], [1.233, 8.817, 17.272], [2.962, 4.699, 13.056], [4.702, 10.086, 14.128], [5.875, 2.219, 19.449], [1.649, 5.712, 17.519], [9.154, 3.755, 14.352], [5.384, 5.68, 12.081], [8.956, 9.768, 13.966], [2.481, 9.592, 14.946], [2.663, 7.16, 15.794], [7.565, 3.043, 15.159], [6.552, 6.816, 14.559], [1.299, 6.404, 13.709], [9.255, 5.741, 14.552], [5.595, 3.048, 12.139], [5.265, 1.605, 15.044]]}, "structure_after_r2SCAN": {"cell_angstrom": [10.5, 10.5, 29.0], "elements": "Si O O Si O O Si O O O O O O O O O O O Si Si O Si O O O O Si Si O O Si O O Si Si O Si O Si Si O O O O Si Si O O O O O O O Si Si O O O Si Si Si O O Si O O O Si O O O Si O O O O Hf O O O O Hf O O O O Hf O O O O O O Hf O Hf O O Hf O O O O Hf Hf Hf Hf Hf O Hf Hf Hf Hf O Hf Hf Hf O Hf O O O O Hf O Hf O O O O O O O O O O Hf O O Hf O Hf O O O Zr Zr O O O O Ac Ac O O Zr O Zr O Ac O Ac O O O O", "tags": "0010011010001101100100001001101110110010011110000110110111001001011101011112112111121122221212222122122211212111212211221112211122121222112221121111111111111111111111", "positions_angstrom": [[9.808, 4.388, 6.006], [6.827, 3.411, 7.8], [9.444, 6.562, 12.116], [0.954, 9.727, 6.454], [6.502, 7.398, 5.458], [5.022, 6.992, 9.856], [2.95, 4.469, 9.135], [2.878, 5.903, 8.362], [8.642, 7.471, 9.792], [0.759, 0.532, 5.468], [5.803, 4.938, 6.01], [9.678, 7.114, 7.461], [4.257, 5.799, 14.442], [4.166, 0.917, 11.575], [9.866, 4.404, 7.621], [2.944, 8.307, 9.192], [9.403, 1.419, 11.928], [4.779, 7.23, 7.295], [6.358, 0.833, 6.442], [8.446, 0.336, 11.15], [8.28, 4.0, 5.612], [10.03, 7.358, 5.898], [0.396, 3.266, 5.513], [7.738, 0.859, 7.34], [6.525, 4.361, 10.114], [0.888, 8.255, 5.772], [6.811, 3.658, 6.203], [9.928, 6.873, 10.618], [2.301, 9.77, 11.244], [4.859, 0.7, 7.158], [0.082, 4.187, 9.04], [3.168, 7.292, 11.628], [5.488, 8.154, 12.448], [3.263, 0.778, 7.592], [5.812, 3.395, 9.023], [3.038, 4.604, 10.695], [3.914, 7.117, 8.638], [10.159, 9.804, 7.476], [5.599, 1.638, 11.228], [6.037, 6.415, 6.653], [4.265, 3.652, 8.619], [0.205, 3.41, 12.772], [5.776, 1.9, 9.658], [1.588, 3.738, 8.689], [4.82, 7.082, 11.475], [0.844, 1.93, 6.318], [7.196, 6.24, 7.811], [6.655, 10.052, 5.46], [10.175, 5.834, 5.332], [1.59, 1.769, 11.262], [10.467, 5.559, 9.869], [2.39, 1.992, 6.881], [0.692, 7.886, 10.628], [2.734, 0.739, 10.752], [7.415, 8.677, 5.855], [8.661, 9.483, 11.962], [10.047, 3.062, 10.089], [3.082, 0.889, 9.2], [9.21, 0.554, 7.987], [8.287, 7.394, 8.23], [0.093, 2.452, 11.491], [6.299, 2.237, 5.597], [8.869, 8.301, 5.21], [2.244, 8.253, 10.667], [10.222, 1.77, 7.518], [7.666, 4.3, 12.626], [6.897, 0.756, 11.604], [6.374, 4.359, 11.722], [7.6, 8.695, 7.497], [8.878, 0.359, 9.581], [2.43, 9.941, 7.122], [10.037, 6.545, 13.648], [1.883, 7.242, 19.418], [5.71, 4.55, 19.957], [4.04, 8.698, 18.542], [5.787, 8.413, 23.537], [4.075, 3.597, 19.091], [2.419, 4.709, 19.912], [2.288, 8.416, 23.539], [0.453, 3.337, 18.568], [7.517, 9.47, 18.146], [7.323, 0.832, 19.223], [5.84, 10.013, 19.986], [4.033, 6.01, 21.534], [4.37, 5.705, 18.179], [6.844, 3.989, 17.234], [4.031, 2.012, 23.11], [9.285, 5.974, 23.495], [0.535, 8.735, 21.725], [2.285, 3.161, 23.548], [8.795, 4.887, 18.893], [5.782, 0.719, 23.481], [1.946, 1.478, 16.096], [2.285, 9.85, 22.005], [0.527, 0.764, 21.526], [5.787, 9.85, 22.008], [4.031, 0.76, 21.525], [2.144, 10.025, 19.909], [9.286, 9.854, 22.011], [9.287, 8.418, 23.543], [9.722, 7.308, 19.164], [4.036, 8.733, 21.719], [7.535, 0.763, 21.529], [4.037, 7.266, 23.115], [0.681, 1.557, 19.526], [8.831, 3.155, 17.689], [0.532, 2.012, 23.115], [1.618, 3.329, 16.643], [5.78, 3.161, 23.538], [0.65, 8.847, 18.96], [7.962, 8.2, 19.567], [0.564, 5.527, 19.104], [7.538, 7.266, 23.116], [6.892, 6.991, 17.071], [5.783, 4.601, 22.014], [2.284, 4.602, 22.021], [3.901, 6.937, 19.576], [2.053, 4.336, 15.163], [0.536, 7.268, 23.12], [9.283, 0.722, 23.486], [6.107, 7.344, 19.514], [0.415, 0.324, 18.078], [6.882, 9.3, 14.819], [9.285, 4.604, 22.022], [7.538, 6.012, 21.533], [5.684, 8.736, 17.331], [9.253, 9.758, 19.969], [3.944, 3.197, 17.178], [7.536, 3.486, 21.728], [7.539, 8.735, 21.723], [7.548, 1.574, 17.411], [2.285, 5.973, 23.492], [5.071, 0.253, 17.329], [2.281, 0.719, 23.476], [0.534, 3.488, 21.733], [5.788, 5.97, 23.486], [0.956, -0.181, 15.95], [9.839, 0.314, 14.93], [4.03, 3.483, 21.723], [7.533, 2.015, 23.115], [9.282, 3.163, 23.548], [4.081, 0.318, 19.197], [2.725, 1.973, 19.302], [0.531, 6.015, 21.538], [9.037, 1.976, 19.441], [6.755, 5.5, 18.439], [5.746, 2.215, 16.36], [10.033, 3.219, 16.087], [4.707, 8.164, 15.755], [9.516, 7.928, 14.35], [0.951, 8.563, 17.085], [2.864, 4.434, 13.012], [4.425, 9.942, 13.996], [5.453, 1.951, 19.26], [1.229, 5.464, 17.365], [8.972, 3.503, 14.154], [5.421, 5.649, 12.063], [8.614, 9.611, 13.986], [2.226, 9.373, 14.802], [2.473, 6.893, 15.722], [7.438, 2.799, 15.038], [6.389, 6.635, 14.518], [1.119, 6.376, 13.66], [9.154, 5.451, 14.504], [5.445, 3.032, 12.049], [4.962, 1.609, 14.76]]}, "run_times": ["melt and quench of 2 cells with the learned potential PET-MAD, 64 runs (166 atoms): 3,029 to 5,940 s each on 4 vCPUs (AMD EPYC, Intel Xeon).", "r²SCAN relaxation, 128 runs (166 atoms): 300 to 3,095 s each on 16 vCPUs (AMD EPYC, Intel Xeon).", "HSE06 single point, 4 runs (166 atoms): 790 to 1,558 s each on 16 vCPUs (AMD EPYC, Intel Xeon)."]}